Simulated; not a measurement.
{"formula": "Pb3O2(SeO3)", "space_group": "Cmc2_1", "property": "large polarons", "method": {"name": "r²SCAN+rVV10, by Fröhlich's model and Feynman's solution of it, from the band masses, the Born charges and the vibrations at Γ, with the response to a field in r²SCAN", "program": "dft", "known_error": "In our tests on six simple semiconductors and halides, the electrons' coupling lay within 20% of the value that follows from measurements in five (listed by Devreese, arXiv:cond-mat/0004497) and was half of it in CuCl (whose measured phonon we took from memory), and holes, edges of d or f bands and compounds of Pb, Bi or Po weren't tested."}, "notes": ["Spin–orbit coupling is left out. Where an edge is made of the levels of Pb or Se, other than s levels, it can change that carrier's mass severalfold, and the other values change with the mass.", "Masses are in electron masses, at the polar phonons' energy from each band edge, and α is the Fröhlich coupling. The model leaves out short-range forces, which can trap a carrier whatever its α.", "Here k is in the reciprocal vectors of the cell that is given.", "The remaining notes are on the crystal's structure and ground state.", "The gap in r²SCAN+rVV10 is typically 20 to 30% too narrow, by our tests.", "With spin–orbit coupling a gap in r²SCAN+rVV10 is usually too narrow, so it needn't be nearer the real one than the gap without."], "values": {"electron_frohlich_coupling": null, "electron_polaron_binding_meV": null, "electron_polaron_mass_m_e": null, "hole_frohlich_coupling": 4.25, "hole_polaron_binding_meV": 167, "hole_polaron_mass_m_e": null, "mean_longitudinal_polar_phonon_meV": 37}, "structure": {"cell": {"a": 10.523, "b": 10.64, "c": 5.728}, "sites": [["Pb", "4a", 0, 0.1182, 0], ["Pb", "8b", 0.2469, 0.1146, 0.4993], ["Se", "4a", 0, 0.3721, 0.5542], ["O", "4a", 0, 0.2198, 0.4664], ["O", "8b", 0.1284, 0.4308, 0.4063], ["O", "8b", 0.134, 0.0026, 0.2364]], "relaxed_in": "r²SCAN+rVV10", "starting_structure": "a measured one from the Crystallography Open Database"}, "ground_state": {"method": "r²SCAN+rVV10", "program": "dft", "energy_above_hull_meV_per_atom": 0, "magnetic_order": "none"}, "notes_on_the_results": {"notes": ["ε∞ is 5.04 and ε₀ is 19.5, and 1/ε∞ − 1/ε₀, as a mean over directions, is 0.145. The longitudinal polar modes that screen most lie between 14 and 92 meV. One mean stands for them only roughly.", "Electrons, at a point near k = (0, 0, 0.3): the conductivity mass is 0.61, and α uses ⟨√m⟩² = 1.1. Summed over the polar modes, α is 3.18, and with a mean phonon of 37 meV the length √(ħ/2mω) is 9.5 Å. The polaron is bound by 124 meV, and its mass is 1.3. The conductivity mass and the polaron's mass are unsure, since they depend on how the band is interpolated and averaged between the calculated directions. None of these numbers for the electrons counts as a value, since their band is so far from a parabola that the conductivity mass may be far too light, and since in r²SCAN+rVV10 another valley at Γ, or a flat stretch of the band, lies within 0.05 eV of their edge, and the model leaves that out.", "Holes, at Γ: the conductivity mass is 1.7, and α uses ⟨√m⟩² = 2.0. Summed over the polar modes, α is 4.25, and with a mean phonon of 37 meV the length √(ħ/2mω) is 7.3 Å. The polaron is bound by 167 meV, and its mass is 6.3. With the band's anisotropy, the coupling adds to the polaron's mass, to first order, as α = 5.40 would in a round band. By direction and band, the masses run from about 0.66 to 6.6 or more, so one mass stands for them only roughly. The band is no ellipsoid, and by a rough estimate its warping could change the polaron's mass by over a fifth. So the polaron's mass counts as no value.", "Each band within 0.12 eV of an edge is calculated out to 0.4 Å⁻¹ from it, and interpolated smoothly between the calculated directions. The conductivity mass is from the carriers' mean squared speed in those bands, by Boltzmann's weights. Their kT is set to two fifths of the phonons' energy, so that a parabolic band's current would be carried at that energy.", "For the coupling and the range of masses, a band is taken as a parabola in each direction, which understates α and the polaron's mass where it flattens further out. Where it doesn't reach the phonons' energy, the parabola is fitted where it comes nearest to that, and is rough. In the coupling, a split-off band counts by its Boltzmann factor at 300 K, or is left out if it's over 0.04 eV away and flat in some direction. A polaron's mass is the conductivity mass times the factor that Feynman's whole solution gives for the ellipsoid that best fits its band."]}, "run_times": {"this_property": ["r²SCAN+rVV10 finite-difference Γ-point phonons with their ground state (18 atoms, 36 k-points): 2.6 min on 16 vCPUs (Intel Xeon).", "r²SCAN DFPT permittivity and Born charges with their ground state (18 atoms, 36 k-points, further k-points of its own for the field's response): 36 s on 16 vCPUs (AMD EPYC).", "r²SCAN+rVV10 single point with band energies, 2 runs (18 atoms, 36 k-points): 31 s (bands at 56 k-points) and 46 s (bands at 105 k-points) on 16 vCPUs (Intel Xeon).", "r²SCAN+rVV10 single point with band energies, 2 runs (18 atoms, 36 k-points): 20 s (bands at 4 k-points) and 24 s (bands at 10 k-points) on 4 vCPUs (Intel Xeon).", "Together these used 75 vCPU-minutes."]}}